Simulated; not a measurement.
{"formula": "Ag2CdSnSeS3", "space_group": "Cm", "property": "electronic permittivity and Born charges", "method": {"name": "HSE06 perturbation theory, with the ions held, on the structure from r²SCAN+rVV10", "program": "dft", "known_error": "In our tests of HSE06 on 19 crystals without moments, the electronic permittivity was typically 2% from the measured one, and at worst 35% too low."}, "notes": ["The structure's stability wasn't tested in HSE06.", "The values leave out spin–orbit coupling.", "The remaining notes are on the crystal's structure and ground state.", "r²SCAN+rVV10 puts Cu's and Ag's filled d levels too high, so such a compound's gap is typically 0.6 to 1.1 eV too narrow, and can close."], "caution": "Some of these results are doubtful; see the notes after them.", "values": {"electronic_permittivity": null, "refractive_index": null, "principal_refractive_indices": null, "birefringence": null, "reflectance_below_the_gap": null, "electronic_polarisability_Å3_per_formula_unit": null, "electronic_permittivity_tensor": null, "born_charges_e": null}, "structure": {"cell": {"a": 8.213, "b": 8.09, "c": 7.253, "beta": 124.15}, "sites": [["Ag", "4b", 0, 0.2294, 0], ["Cd", "2a", 0.4847, 0, 0.4809], ["Sn", "2a", 0.9853, 0, 0.4857], ["Se", "2a", 0.3577, 0, 0.7452], ["S", "2a", 0.8602, 0, 0.718], ["S", "4b", 0.3681, 0.2611, 0.2418]], "relaxed_in": "r²SCAN+rVV10", "starting_structure": "a calculated one from the Open Quantum Materials Database"}, "ground_state": {"method": "r²SCAN+rVV10", "program": "dft", "energy_above_hull_meV_per_atom": 23, "magnetic_order": "none"}, "notes_on_the_results": {"notes": ["The numbers that follow are only as calculated, and are too unsure to count as results. The response to a field didn't converge with the k-points of our usual mesh, and no finer one was run.", "Electronic permittivity ε∞, with the ions held: 5.87 along b, and from 6.02 to 6.24 in the plane of a and c, with a mean of 6.04. Well below the gap and above the vibrations, the mean gives a refractive index of 2.458, and the birefringence is 0.076.", "Born charges in e, as means over directions: Ag +1.15, Cd +2.28 (principal values +1.69, +2.56 and +2.60), Sn +3.05, Se −1.69 (principal values −2.35, −1.55 and −1.17), S1 −1.96 (principal values −2.77, −1.73 and −1.39), S2 −1.99 (principal values −2.71, −1.80 and −1.45).", "Where the gap without exact exchange is narrow or closed, as it is here, HSE06's electronic permittivity can be far off."]}, "run_times": {"this_property": ["HSE06 single point (8 atoms, 36 k-points): 2.9 min on 16 vCPUs (Intel Xeon).", "HSE06 DFPT permittivity and Born charges with their ground state (8 atoms, 36 k-points): 11 min on 16 vCPUs (AMD EPYC).", "Together these used 3.7 vCPU-hours."]}}